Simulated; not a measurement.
{"formula": "Tl5AuCl4", "space_group": "I4/m", "property": "spin–orbit splittings at the band edges", "method": {"name": "r²SCAN with spin–orbit coupling", "program": "dft", "known_error": "In our tests on 11 semiconductors with no atom heavier than tellurium, r²SCAN's split-off energies were typically 5% under the measured ones (in Carrier and Wei, arXiv:cond-mat/0403409), while its gaps are usually too narrow, and its spin splittings have had only one test against measurement (Sakano et al., arXiv:1205.3005)."}, "notes": ["The bands, and so the gap, were made self-consistent with spin–orbit coupling, with no atom moved.", "The crystal has an inversion, which with time reversal keeps every level twofold, so no band's spins are split.", "Coordinates of k are in the reciprocal axes of the conventional cell.", "The remaining notes are on the crystal's structure and ground state.", "With spin–orbit coupling a gap in r²SCAN+rVV10 is usually too narrow, so it needn't be nearer the real one than the gap without."], "caution": "The crystal's structure or ground state is in some doubt; see the notes after the results.", "values": {"r²SCAN_gap_without_the_coupling_eV": 0.87, "r²SCAN_gap_with_the_coupling_eV": 0.71, "valence_top_at": "zone-boundary point k = (0.5, 0.5, 0)", "conduction_bottom_at": "Γ", "valence_spin_splitting_meV": 0, "valence_spin_splitting_coefficient_α_eV_Å": 0, "conduction_spin_splitting_meV": 0, "conduction_spin_splitting_coefficient_α_eV_Å": 0}, "structure": {"cell": {"a": 9.896, "c": 6.191}, "sites": [["Tl", "2a", 0, 0, 0], ["Tl", "8h", 0.2141, 0.4045, 0], ["Au", "2b", 0, 0, 0.5], ["Cl", "8h", 0.0957, 0.6977, 0]], "relaxed_in": "r²SCAN+rVV10", "starting_structure": "a calculated one from the Alexandria database"}, "ground_state": {"method": "r²SCAN+rVV10", "program": "dft", "energy_above_hull_meV_per_atom": 76, "magnetic_order": "none"}, "notes_on_the_results": {"notes": ["Without the coupling, neither edge is a threefold level that lies clear of the other bands, so no split-off energy is given.", "The remaining notes are on the crystal's structure and ground state.", "In our tests on compounds of Rh, Ir, Pd, Pt or Au with oxygen or a halogen, so narrow a gap in r²SCAN+rVV10 was typically 45 to 65% narrower than HSE06's, which may itself be too wide."]}, "run_times": {"this_property": ["r²SCAN single point, 2 runs (10 atoms): 10 s (32 k-points) and 15 s (160 k-points) on 4 vCPUs (Intel Xeon).", "r²SCAN single point with band energies (10 atoms, 96 k-points, bands at 61 k-points): 13 s on 16 vCPUs (Intel Xeon).", "r²SCAN single point with band energies (10 atoms, 96 k-points, bands at 8 k-points): 19 s on 4 vCPUs (Intel Xeon).", "r²SCAN+SOC single point with band energies (10 atoms, 45 k-points, with a search for the band edges over many further k-points): 13 s on 16 vCPUs (Intel Xeon).", "Together these used 9.9 vCPU-minutes."]}}